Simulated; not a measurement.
{"formula": "NaNbO2", "space_group": "P6_3/mmc", "property": "electric field gradients and quadrupole couplings", "method": {"name": "r²SCAN", "program": "dft", "known_error": "In our tests on 74 crystals, 83 quadrupole couplings of various elements lay typically 10% from the measured ones, and within 25% four times in five, though small ones can be far off."}, "notes": ["The gradients are for atoms at rest. Vzz is the tensor's principal value of largest size. A coupling is the size of eQVzz/h, for the isotope's tabulated quadrupole moment Q (Stone, IAEA, INDC(NDS)-0833, 2021).", "The remaining notes are on the crystal's structure and ground state.", "The gap in r²SCAN is typically 20 to 30% too narrow, by our tests."], "structure": {"cell": {"a": 2.957, "c": 11.507}, "sites": [["Na", "2a", 0, 0, 0], ["Nb", "2c", "1/3", "2/3", 0.25], ["O", "4f", "1/3", "2/3", 0.6367]], "relaxed_in": "r²SCAN", "starting_structure": "a measured one from the Crystallography Open Database"}, "values": {"sites": {"Na": {"Vzz_1e21_V_per_m2": -1.35, "asymmetry": 0.0, "Vzz_axis": "along c", "isotope": "23Na", "quadrupole_coupling_size_MHz": 3.39, "highest_NQR_line_MHz": 1.69}, "Nb": {"Vzz_1e21_V_per_m2": 3.63, "asymmetry": 0.0, "isotope": "93Nb", "quadrupole_coupling_size_MHz": 28.1, "highest_NQR_line_MHz": 4.68}, "O": {"Vzz_1e21_V_per_m2": -1.85, "asymmetry": 0.0, "isotope": "17O", "quadrupole_coupling_size_MHz": 1.15, "highest_NQR_line_MHz": 0.344}}}, "ground_state": {"method": "r²SCAN", "program": "dft", "energy_above_hull_meV_per_atom": 0, "magnetic_order": "none"}, "run_times": {"this_property": ["r²SCAN single point with electric field gradients (8 atoms, 676 k-points): 5 s on 4 vCPUs (AMD EPYC)."]}}